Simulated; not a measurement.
{"title": "Electromigration: the electrons' wind on dissolved Cr as it jumps into a vacancy of Ag", "method": "Plane-wave PAW DFT, at 570 eV with a Fermi–Dirac smearing of 0.1 eV and no spin–orbit coupling, in a cell of 64 sites at the cold lattice. r²SCAN relaxed this named jump's ends, from shaken starts, and its path, by a nudged elastic band of five images, and searched its start and top for lower electronic states. Other routes through the crystal weren't searched here. On a spline through that band, and with no further relaxation, 19 images (half of them by symmetry) gave self-consistent Hamiltonians on 5×5×5 k-points, which the program projected on s, p and d orbitals on 2×2×2. The highest energy is that of a parabola through the top three. The wind is from our own script, and not from that program. It sets each Hamiltonian into the infinite crystal, solves for the scattered waves at the Fermi level (broadened by 0.06 eV) to all orders, fills them as a current would with one relaxation time for all, in both spins, and sums their work on the atom and its yielding neighbours. Between images it interpolates the Hamiltonians by a cubic, and takes more points of that wherever the force peaks. PBEsol and RPBE take the same path, scaled to each one's own volume of the crystal, and start from the same spin state. This is a jump in the bulk, whereas atoms in a thin line mostly move along its boundaries and faces.", "our tests": "From cells of 64 sites to ones of 108 or 125, r²SCAN's K changed by 1 to 11% for the own atoms of Al, Cu and Mo, by 9 µΩ·cm (over half of a value near zero) for Rh's, and by 40% for Ni in NiAl. From about 100 sites to twice as many, it changed by 7% for that jump and by 4% for one of Al in CuAl2. Twice as many images changed it by 2% or less for Mn in Cu and Nb in Al3Nb, by 3 and 12 µΩ·cm (17% and nearly all, of values near zero) for Ir in IrAl and Rh in RhSi, and by 6 to 48% for Co in Cu, Rh, Ir, W and Co2Si, whose electronic state seems to switch on the way. A band of 11 images changed it by at most 5% in five crooked jumps, and twice the broadening raised Mo's by 11%. On unrelaxed jumps in PBEsol, a rough second route through the program's own linear response gave the force at the top within about 15% in Cu and Al and 35% in Mo. The single relaxation time is untested, and matters most where electrons and holes nearly cancel.", "lab check": "This method missed its lab check. Against 14 firmly measured effective charges times resistivities, nearly all in noble or simple metals, the main method had the wrong sign in 1 (sodium, whose cold cell distorted), and erred by a factor of 1.7 on average, with a wrong sign counted as tenfold. Against 14 less certain ones it had the wrong sign in 4, and the factor was 3.3. In transition metals its sign was wrong in 3 of 4. Most measurements include the direct force, and laboratories differ severalfold. We found none for Ru, Mo, Rh, Ir, W or a compound.", "host": {"formula": "Ag", "structure": "fcc", "space group": "Fm-3m (225)", "a, b and c in r²SCAN, Å": [4.105, 4.105, 4.105]}, "jump": {"sites": "from the Ag site to another", "length, Å": 2.9, "in units of a, b and c": [0.0, 0.5, 0.5]}, "result": {"about": "K is the current's work over the whole jump, divided by the jump's length, the charge e and the current density. It's negative where the atom is pushed along the electrons' flow, towards the anode, and K over the metal's resistivity is the wind's part of this jump's effective charge Z*. The field's direct force isn't in it. An element's measured Z* combines all the jumps that carry it through the crystal, and a solute's also has the flow of vacancies around it.", "the wind's coefficient K, in µΩ·cm, for a current along the jump": {"r²SCAN": -102, "PBEsol": -119, "RPBE": -113}, "K with the Fermi level 0.05 eV lower and higher, in r²SCAN": [-104, -99], "direction": "As calculated, with the current along the jump, the wind pushes it along the electrons' flow in each method, and their range is 15% of their mean.", "the size of its mean force at 10 MA/cm², in r²SCAN, eV/µm": 0.1, "the highest energy over the start, with no current, eV": {"r²SCAN": 0.6, "PBEsol": 0.72, "RPBE": 0.58}, "rates": {"about": "The common logarithm of (kT/h) exp(−E/kT), per second, for this jump once the vacancy is there, with the highest energy as E. The prefactor is assumed, so it may be a power of ten or two off. In our tests, larger cells changed such barriers by up to 7%, or by up to about 2.5 powers of ten at 105 °C.", "105 °C": {"r²SCAN": 4.9, "PBEsol": 3.3, "RPBE": 5.2}, "400 °C": {"r²SCAN": 8.7, "PBEsol": 7.8, "RPBE": 8.8}}}, "along the path, in r²SCAN": {"the atom's progress along the jump at each image, Å": [0.04, 0.17, 0.3, 0.44, 0.59, 0.76, 0.93, 1.11, 1.28, 1.45, 1.62, 1.79, 1.97, 2.14, 2.31, 2.46, 2.61, 2.74, 2.86], "energy at each image, eV": [0.0, 0.02, 0.06, 0.14, 0.24, 0.34, 0.44, 0.52, 0.58, 0.6, 0.58, 0.52, 0.44, 0.34, 0.24, 0.14, 0.06, 0.02, 0.0], "K in each stretch between images, µΩ·cm": [-77, -80, -84, -91, -100, -111, -121, -128, -132, -132, -128, -121, -111, -100, -91, -83, -80, -77], "its nearest atoms in r²SCAN, Å": {"at the start": ["4 Ag at 2.86", "2 Ag at 2.88", "4 Ag at 2.91", "1 Ag at 2.93"], "at the top": ["3 Ag at 2.68", "1 Ag at 2.69", "4 Ag at 3.11"]}, "its moment at each image, μB": [4.1, 4.1, 4.1, 4.1, 4.2, 4.2, 4.2, 4.2, 4.2, 4.2, 4.2, 4.2, 4.2, 4.2, 4.2, 4.1, 4.1, 4.1, 4.1], "the whole defect's resistivity, µΩ·cm per at.%": {"by our script, with Ziman's formula, along the jump": {"at the start": 2.58, "at the middle image": 3.23}, "at the start, as a mean over directions": {"by that formula": 2.94, "by the program's own solver, in r²SCAN": 2.86}}}, "series": ["The electrons' wind on dissolved Cr in conductors for wiring", "The electrons' wind on atoms that jump 2.90 Å into a vacancy of Ag"], "structures, in r²SCAN": {"crystal": {"primitive vectors, Å": [[0.0, 2.0523, 2.0523], [2.0523, 0.0, 2.0523], [2.0523, 2.0523, 0.0]], "atoms, Å": ["Ag 0 0 0"], "supercell, in primitive vectors": [[4, 0, 0], [0, 4, 0], [0, 0, 4]]}, "the jump's two sites, Å": [[0.0, 0.0, 0.0], [0.0, 2.0523, 2.0523]], "the atom and its nearest at the start, from its first site": ["Cr -0.002 0.03 0.031", "Ag -2.031 0.026 2.049", "Ag -2.03 2.05 0.026", "Ag 2.03 2.047 0.028", "Ag 2.029 0.024 2.049", "Ag -0.001 -2.03 2.047", "Ag 0 2.047 -2.029", "Ag -2.045 -2.041 0.003", "Ag -2.045 0.004 -2.042", "Ag 2.044 0.005 -2.039", "Ag 2.043 -2.039 0.005", "Ag 0 -2.04 -2.041", "Ag -0.001 0.03 4.071", "Ag 0.002 4.071 0.03", "Ag -4.1 0.002 0.001", "Ag 4.1 0.004 0.006", "Ag -0.002 -4.101 0.003", "Ag 0.001 0.004 -4.101"], "the atom and its nearest at the top, from its first site": ["Cr 0 1.026 1.026", "Ag 2.232 2.082 -0.028", "Ag 2.229 -0.033 2.084", "Ag -2.232 -0.03 2.08", "Ag -2.229 2.086 -0.032", "Ag -0.002 -1.932 2", "Ag 0.003 2 -1.932", "Ag -0.003 0.053 3.984", "Ag 0.002 3.984 0.053", "Ag 2.029 0.015 -1.99", "Ag -2.029 2.037 4.042", "Ag -2.027 0.016 -1.993", "Ag 2.027 2.037 4.045", "Ag -2.026 4.045 2.038", "Ag 2.026 -1.993 0.015", "Ag -2.029 -1.992 0.013", "Ag 2.029 4.044 2.039", "Ag 0 4.06 4.061", "Ag 0.001 -2.008 -2.008"]}, "run_times": ["r²SCAN relaxation of the perfect crystal (1 atoms): 7 s on 8 vCPUs (AMD EPYC).", "r²SCAN relaxations and nudged elastic band in the DFT code (63 atoms): 2,548 s on 16 vCPUs (AMD EPYC).", "r²SCAN single points along a jump, with their models in local orbitals, in the DFT code (63 atoms): 2,814 s on 16 vCPUs (AMD EPYC).", "PBEsol stresses of the perfect crystal, for its volume, in the DFT code (1 atoms): 8 s on 8 vCPUs (AMD EPYC).", "PBEsol single points along a jump, with their models in local orbitals, in the DFT code (63 atoms): 3,563 s on 16 vCPUs (Intel Xeon 6975P-C).", "RPBE stresses of the perfect crystal, for its volume, in the DFT code (1 atoms): 8 s on 8 vCPUs (AMD EPYC).", "RPBE single points along a jump, with their models in local orbitals, in the DFT code (63 atoms): 4,625 s on 16 vCPUs (AMD EPYC 9755).", "r²SCAN residual resistivity in the DFT code (63 atoms): 438 s on 16 vCPUs (Intel Xeon 6975P-C)."]}